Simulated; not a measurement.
{"material": "amorphous B₃₇Si₃₇Al₂₆ oxide", "family": "silicate glasses and oxynitrides", "design": {"base": "Al", "second": "B", "second_percent": 37, "third": "Si", "third_percent": 37, "fourth": null, "fourth_percent": 0, "nitrogen": 0}, "nominal_atomic_percent": {"Al": 9.68, "B": 13.78, "O": 62.76, "Si": 13.78}, "method": "One cell of this glass, which learned potentials quenched from the melt and DFT then relaxed. One cell's values scatter about the glass's. Springs kept the hot anions from pairing. So fast a quench leaves more disorder than a real glass has, and the composition may really crystallise or unmix. VASP then calculated the cells in r²SCAN+rVV10 at one k-point, without spin. A learned potential proposes how the ions follow a strain or a field, and directions in which it slides are pinned. That can leave one cell's modulus a fifth too high. The moduli are Voigt's averages, an upper bound. Neighbours are counted within 1.32 times the cation's usual distance to its three nearest anions, and their means are over the cations. The mean bond length averages each kind of bond's median. The formation energy is from the elements' crystals and molecules, with no correction. The electrons' responses are plain r²SCAN's. The spectrum is of independent electrons on a finer mesh, with the empty bands raised by HSE06's shift. Tauc's line is fitted where α is 30,000 to 200,000 per cm, and no gap is given where it ends well below the cells' lowest transitions. The index is at 633 nm, from ε∞ in a finite field, with that spectrum's dispersion.", "check_against_measurements": {"summary": "Against measurements on dense films and bulk glasses of oxides and oxynitrides, this method's mean error, and its root-mean-square error in a change, were: density 1% low and 5% (45 cases); Young's modulus 18% low and 21% (29 cases); index 1% high and 3% (34 cases); dielectric constant κ 3% low and 37% (76 cases); Tauc gap 13% low and 23% (31 cases, and 1 with no value). Over amorphous materials of all sorts, they were 1% high and 2% for 50 bond lengths, and 1% high and 13% for 53 coordination numbers. No formation energy or thermal conductivity was compared.", "properties": {"density": {"bar": "met", "least_change_taken_as_resolved": "12%"}, "Young's modulus": {"bar": "missed, with an error in a change of 21% (23% among films), against a bar of 11% and 64% for predicting no change", "least_change_taken_as_resolved": "26%"}, "refractive index": {"bar": "missed, with an error in a change of 4.1% among films, against a bar of 3.5% and 19% for predicting no change", "least_change_taken_as_resolved": "7%"}, "dielectric constant κ": {"bar": "missed, with an error in a change of 37% (45% among films), against a bar of 15% and 90% for predicting no change", "least_change_taken_as_resolved": "57%"}, "Tauc gap": {"bar": "missed, with an error in a change of 23%, against a bar of 9% and 39% for predicting no change", "least_change_taken_as_resolved": "26%"}, "mean bond length": {"bar": "missed, with an error in a change of 2.7% among films, against a bar of 2% and 22% for predicting no change", "least_change_taken_as_resolved": "4%"}, "mean coordination number": {"bar": "missed, with an error in a change of 13% (15% among films), against a bar of 10% and 69% for predicting no change", "least_change_taken_as_resolved": "17%"}}}, "atoms_in_the_cell": {"Al": 10, "B": 14, "O": 64, "Si": 14}, "density_g_per_cm3": 2.229, "youngs_modulus_gpa": 46.96, "mean_coordination": 3.658, "mean_bond_length_angstrom": 1.587, "formation_energy_ev_per_atom": -2.829, "bulk_modulus_gpa": 29.604, "shear_modulus_gpa": 19.002, "failures": [], "structure_from_the_learned_potential": {"cubic_cell_side_angstrom": 11.097, "positions_angstrom": {"Al": [[8.141, 2.199, 11.096], [9.922, 4.224, 9.432], [5.046, 6.344, 4.461], [1.856, 8.79, 7.019], [1.604, 3.739, 1.798], [7.765, 11.005, 9.021], [9.046, 10.377, 4.39], [6.067, 4.411, 10.24], [0.602, 10.439, 5.276], [1.447, 2.708, 9.837]], "B": [[5.203, 3.817, 6.008], [7.878, 2.606, 8.57], [9.233, 8.202, 1.226], [5.386, 7.078, 10.123], [7.098, 3.068, 4.586], [6.261, 5.44, 1.864], [10.044, 3.247, 1.057], [9.453, 6.763, 8.679], [9.91, 1.137, 2.418], [7.122, 8.871, 10.878], [0.973, 1.529, 3.552], [9.429, 5.563, 6.678], [3.811, 10.819, 0.242], [9.326, 3.641, 5.199]], "O": [[9.302, 5.832, 9.612], [2.546, 2.235, 8.582], [9.38, 7.94, 2.598], [6.541, 3.197, 3.34], [6.757, 1.923, 0.936], [8.873, 6.539, 7.412], [5.894, 6.018, 2.906], [8.155, 8.844, 0.741], [4.486, 3.288, 7.055], [9.932, 0.039, 5.747], [1.024, 7.387, 2.985], [0.25, 9.606, 6.915], [5.967, 7.524, 5.305], [5.567, 9.232, 3.391], [9.35, 3.551, 11.023], [9.101, 0.272, 2.99], [1.636, 7.21, 6.413], [2.917, 8.954, 8.297], [9.381, 2.111, 1.577], [10.67, 3.359, 5.052], [0.512, 4.064, 9.456], [10.217, 7.887, 8.893], [4.396, 10.427, 1.406], [6.409, 3.18, 5.732], [4.073, 7.496, 10.16], [10.744, 9.462, 4.092], [10.472, 7.006, 4.878], [3.676, 11.061, 3.88], [8.928, 0.774, 10.261], [8.457, 2.79, 4.613], [11.014, 3.927, 1.615], [4.618, 3.544, 10.475], [2.386, 5.195, 2.219], [4.445, 2.531, 1.892], [3.057, 9.932, 10.674], [8.714, 10.025, 7.929], [3.484, 0.961, 6.419], [5.746, 5.932, 9.518], [2.345, 2.955, 0.409], [1.579, 2.864, 3.493], [1.159, 0.868, 4.665], [1.439, 7.958, 10.223], [4.785, 4.87, 5.309], [9.019, 3.249, 8.228], [7.423, 1.394, 8.173], [7.648, 9.603, 4.952], [10.829, 5.37, 6.826], [2.33, 9.831, 5.647], [6.333, 7.766, 10.861], [5.081, 9.997, 5.831], [7.223, 3.144, 9.739], [6.916, 9.937, 10.075], [2.043, 3.177, 6.154], [10.674, 0.615, 8.269], [5.997, 0.688, 3.087], [1.346, 5.292, 4.663], [10.318, 7.838, 0.489], [3.459, 6.915, 3.964], [6.647, 4.864, 0.814], [10.84, 10.019, 10.276], [0.201, 1.194, 2.5], [8.807, 4.78, 5.761], [3.936, 0.988, 10.865], [0.41, 1.488, 10.576]], "Si": [[1.147, 3.616, 4.951], [6.13, 9.06, 4.931], [10.691, 7.912, 3.545], [3.146, 2.394, 7.127], [3.701, 10.776, 5.482], [2.178, 6.288, 3.333], [3.951, 2.499, 0.332], [10.988, 8.406, 10.23], [0.519, 6.314, 5.806], [10.539, 0.459, 9.89], [5.976, 2.095, 2.302], [10.042, 10.586, 7.294], [2.914, 8.56, 9.845], [4.902, 10.605, 2.903]]}}, "structure_relaxed_by_dft": {"cubic_cell_side_angstrom": 11.105, "positions_angstrom": {"Al": [[8.15, 2.2, 0.003], [9.935, 4.233, 9.436], [5.056, 6.352, 4.483], [1.859, 8.801, 7.024], [1.603, 3.755, 1.794], [7.773, 11.012, 9.033], [9.061, 10.389, 4.401], [6.077, 4.408, 10.255], [0.609, 10.451, 5.282], [1.45, 2.719, 9.85]], "B": [[5.206, 3.813, 6.018], [7.889, 2.612, 8.571], [9.235, 8.207, 1.229], [5.384, 7.078, 10.118], [7.106, 3.055, 4.592], [6.268, 5.444, 1.889], [10.05, 3.263, 1.058], [9.446, 6.771, 8.667], [9.921, 1.137, 2.41], [7.118, 8.884, 10.897], [0.977, 1.53, 3.539], [9.423, 5.564, 6.665], [3.807, 10.814, 0.254], [9.338, 3.631, 5.187]], "O": [[9.307, 5.835, 9.601], [2.527, 2.226, 8.584], [9.396, 7.94, 2.6], [6.544, 3.203, 3.345], [6.764, 1.935, 0.94], [8.866, 6.543, 7.399], [5.916, 6.03, 2.933], [8.14, 8.837, 0.759], [4.482, 3.282, 7.066], [9.948, 0.047, 5.753], [1.03, 7.396, 3.002], [0.259, 9.625, 6.926], [5.973, 7.535, 5.332], [5.589, 9.239, 3.4], [9.361, 3.555, 11.021], [9.129, 0.259, 2.989], [1.631, 7.225, 6.411], [2.922, 8.987, 8.301], [9.383, 2.119, 1.578], [10.684, 3.358, 5.037], [0.515, 4.077, 9.486], [10.213, 7.896, 8.887], [4.424, 10.427, 1.404], [6.408, 3.162, 5.737], [4.068, 7.495, 10.148], [10.75, 9.462, 4.114], [10.478, 6.999, 4.882], [3.684, 11.062, 3.873], [8.939, 0.778, 10.268], [8.466, 2.767, 4.619], [11.02, 3.942, 1.622], [4.631, 3.532, 10.49], [2.391, 5.203, 2.229], [4.445, 2.532, 1.899], [3.05, 9.92, 10.702], [8.725, 10.039, 7.941], [3.475, 0.964, 6.411], [5.748, 5.922, 9.528], [2.344, 2.966, 0.41], [1.587, 2.873, 3.483], [1.157, 0.863, 4.649], [1.431, 7.963, 10.201], [4.8, 4.876, 5.324], [9.031, 3.262, 8.232], [7.435, 1.394, 8.185], [7.662, 9.621, 4.968], [10.827, 5.374, 6.834], [2.332, 9.837, 5.648], [6.327, 7.78, 10.851], [5.087, 10.01, 5.831], [7.233, 3.15, 9.748], [6.922, 9.96, 10.098], [2.043, 3.172, 6.15], [10.682, 0.625, 8.276], [6.005, 0.692, 3.093], [1.35, 5.297, 4.668], [10.312, 7.844, 0.476], [3.472, 6.922, 3.981], [6.629, 4.865, 0.831], [10.845, 10.026, 10.28], [0.208, 1.206, 2.48], [8.814, 4.776, 5.74], [3.91, 0.984, 10.889], [0.415, 1.495, 10.585]], "Si": [[1.152, 3.618, 4.945], [6.146, 9.068, 4.944], [10.697, 7.916, 3.557], [3.139, 2.392, 7.132], [3.701, 10.782, 5.479], [2.189, 6.3, 3.343], [3.946, 2.497, 0.337], [10.988, 8.409, 10.227], [0.518, 6.314, 5.815], [10.551, 0.462, 9.898], [5.981, 2.099, 2.306], [10.054, 10.599, 7.301], [2.912, 8.565, 9.845], [4.919, 10.608, 2.904]]}}, "run_times": ["melt and quench on the learned potential PET-MAD-S 1.6 (with VASP's single points, to correct its pressure), 3 runs (102 atoms): 4,499 to 5,920 s each on 4 vCPUs (AMD EPYC).", "r²SCAN+rVV10 relaxation in VASP, 6 runs (102 atoms): 246 to 776 s each on 16 vCPUs (AMD EPYC, Intel Xeon).", "r²SCAN response to a field in VASP, 4 runs (102 atoms): 860 to 1,469 s each on 16 vCPUs (AMD EPYC, Intel Xeon).", "r²SCAN response to a field in VASP (again, by damped steps, as the Born charges had missed their sum rule), 4 runs (102 atoms): 928 to 3,683 s each on 16 vCPUs (AMD EPYC, Intel Xeon).", "r²SCAN+rVV10 force constants in VASP, 4 runs (102 atoms): 426 to 794 s each on 16 vCPUs (AMD EPYC, Intel Xeon).", "r²SCAN+rVV10 elastic constants in VASP, 6 runs (102 atoms): 707 to 1,295 s each on 16 vCPUs (AMD EPYC, Intel Xeon).", "HSE06 levels in VASP, 4 runs (102 atoms): 101 to 145 s each on 16 vCPUs (AMD EPYC).", "r²SCAN optical spectrum in VASP, 4 runs (102 atoms): 341 to 647 s each on 16 vCPUs (AMD EPYC, Intel Xeon).", "melt and quench on the learned potential PET-MAD-S 1.6, 3 runs (102 atoms): 2,916 to 6,265 s each on 4 vCPUs (AMD EPYC, Intel Xeon)."]}